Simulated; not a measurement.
{"formula": "Ba3MnS5", "space_group": "I4/mcm", "property": "magnetic ground state among collinear orders", "method": {"name": "r²SCAN+rVV10", "program": "dft", "known_error": "On insulators without a U in our tests, it told rightly whether a magnet has a net moment or is an antiferromagnet in 124 of 135, missed measured ordered moments by 0.4 μB on average, and gave an order to 9 of 22 that really have none. Its competing phases and elements may have used one too. Put on one zero, their energies agreed within 0.13 meV per atom in nine of ten, but about one magnetic run in fifty ended in another state."}, "notes": ["The moments are spins alone, and a site's is that within a sphere whose radius is about 0.4 of its atom's shortest bond.", "Without a U, the gap in r²SCAN+rVV10 of a compound with moments on an open d shell can be several times too narrow."], "caution": "Some of these results are doubtful; see the notes after them.", "values": {"magnetic_order": "antiferromagnetic", "kind_of_order_is_decided_in_this_method": true, "net_moment_μB_per_formula_unit": 0.0, "site_moments_μB": {"Mn": [2.69, -2.69]}, "list_of_orders": [{"order": "the ground state's order (spins opposed in all of the Mn–Mn pairs at 5.88 Å and all at 6.94 Å)", "energy_meV_per_magnetic_atom": -10.8}, {"order": "spins opposed in half of the Mn–Mn pairs at 5.88 Å and all at 6.94 Å", "energy_meV_per_magnetic_atom": -10.8}, {"order": "spins opposed in none of the Mn–Mn pairs at 5.88 Å and all at 6.94 Å", "energy_meV_per_magnetic_atom": -7.9}, {"order": "spins opposed in half of the Mn–Mn pairs at 5.88 Å and half at 6.94 Å", "energy_meV_per_magnetic_atom": -3.2}, {"order": "parallel spins", "energy_meV_per_magnetic_atom": 0}]}, "structure": {"cell": {"a": 8.316, "c": 13.889}, "sites": [["Ba", "4a", 0, 0, 0.25], ["Ba", "8h", 0.1626, 0.6626, 0], ["Mn", "4b", 0, 0.5, 0.25], ["S", "4c", 0, 0, 0], ["S", "16l", 0.1412, 0.6412, 0.3505]], "relaxed_in": "r²SCAN+rVV10", "starting_structure": "a calculated one from the Open Quantum Materials Database"}, "ground_state": {"method": "r²SCAN+rVV10", "program": "dft", "energy_above_hull_meV_per_atom": 51}, "notes_on_the_results": {"notes": ["By their coarse meshes of k-points, the list's energies can be several meV off.", "Spins are opposed in all of the Mn–Mn pairs at 5.88 Å and in all at 6.94 Å. The spins form alternating (101) layers, 3.6 Å apart.", "This is the lowest state found from 13 collinear starts. The list's distances and energies, per Mn, are from rougher runs with fewer k-points, on the structure relaxed from parallel spins. With the full k-points, and relaxed only where that promised a gain, this state lies 10.8 meV per Mn below parallel spins. Relaxing this order promised next to no gain, so its structure is the one to which the parallel start relaxed. The list leaves out further states, from +5.2 up. In the list, the state at 0 is a metal."]}}